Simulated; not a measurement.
{"material": "amorphous SiO₂/largely crystalline HfO₂ with an oxide layer of 75% Lu and 25% W", "family": "dipole layers between amorphous silica and largely crystalline hafnia", "design": {"dopant": "W", "codopant": "Lu", "share": 75}, "added_cations_1e14_per_cm2": {"Lu": 5.44, "W": 1.81}, "method": "Learned potentials made this structure. NEP89 quenched the two films, and PET-MAD relaxed them, and then, with every mass set to 25 u, melted the middle of the stack at 5000 K, held it at 3200 K for 4.5 ps, cooled it to 1400 K in 9 ps and then to 100 K, and relaxed it. r²SCAN at 500 eV (PAW, Γ point, dipole correction) then relaxed it for up to 12 steps, towards 0.12 eV/Å. Atoms tagged 0 stayed where the potentials put them, and those tagged 2 moved as one body. The undoped stacks' and crystalline oxides' values were calculated beforehand in the DFT code, with the same PAW files. A threshold shift is the vacuum step of a blank, which is the same stack with a layer of HfO₂, less this stack's.", "check_against_measurements": "This method missed its check: for six elements, differences between mean shifts were 0.32 V off, where 0.25 was allowed and predicting no change gives 0.44. That supports a large change's direction, and not its size. The other quantities are unchecked. No measured shift was compared for Lu. No measured shift was compared for W.", "limits": "There is no silicon channel, gate metal or fixed charge, and the layer was put at the interface by hand. The potentials have no explicit long-range electrostatics. PET-MAD's energies favour large dipoles more than r²SCAN's do, so it probably exaggerates differences between layers. The slab's free faces can set its gap. The melt's height is fixed by an assumed volume for each oxide, which the added thickness mostly repeats.", "note": "This is one small glass. Its step scatters from glass to glass by 0.6 to 1.2 V, depending on the layer, so only the mean of many is a prediction. A state's shares are as the DFT code divides it among the atoms, and another division would give other shares.", "zero_of_the_shifts": "The blank only adds HfO₂ to HfO₂, which should shift nothing, yet its vacuum step lies 0.26 ± 0.05 V from that of the stack with no layer, for an unknown cause. So the zero of these shifts is unsure by about that much, and those from the blank were mostly more negative than the measured ones. This layer's mean shift is negative from the blank and positive from the stack with no layer, so the calculation doesn't show which way it moves a threshold.", "threshold_shift_of_all_cells_V": {"mean": -0.104, "standard_error": 0.07, "cells": 127, "mean_from_the_stack_with_no_layer": 0.164}, "r2SCAN": {"vacuum_step_hafnia_less_silica_eV": -2.606, "slab_gap_eV": 2.384, "highest_filled_state_shares": {"Si": 0.03, "O": 0.91, "Hf": 0.0, "W": 0.0, "Lu": 0.06}, "lowest_empty_state_shares": {"Si": 0.0, "O": 0.36, "Hf": 0.02, "W": 0.57, "Lu": 0.04}, "threshold_shift_V": 1.126, "largest_force_left_eV_per_angstrom": 0.604, "dopants": {"Lu": {"effective_coordination_number": 4.97, "oxygen_bond_angstrom": 2.192, "share_of_its_oxygens_on_Si": 0.47, "share_of_its_oxygens_on_Hf": 0.43}, "W": {"effective_coordination_number": 4.79, "oxygen_bond_angstrom": 1.861, "share_of_its_oxygens_on_Si": 0.18, "share_of_its_oxygens_on_Hf": 0.45}}, "Si_O_Si_bridges": 43, "oxygens_on_one_Si": 11, "O_O_bonds": 0}, "structure_from_the_learned_potentials": {"cell_angstrom": [10.5, 10.5, 30.0], "elements": "Si O Si O O O O O O Si O O Si O O O Si O O O Si O O O Si O O O O O Si O Si Si Si Si Si Si O O O O O Si Si O O O Si O O Si O Si Si O O Si O Si O O O O Si O O O O O Si O O Hf O O O O O O O O Hf Hf O Hf O O Hf O O O O O O O O O Hf Hf Hf Hf Hf Hf Hf O Hf O O O O O Hf Hf Hf Hf O O O Hf O O O Hf O O O Hf O O O O O Hf Hf O O O O Hf O Hf O O O O W O O O O O Lu Lu Lu Lu O O Lu Lu O O O O W O O", "tags": "00101001100001000111111100000101000011100011011011010110011001000110111021122122111211212121211222121211122111121121221122221122221212211212122111111111111111111111111", "positions_angstrom": [[4.132, 8.754, 6.132], [2.688, 8.373, 5.43], [3.902, 8.859, 13.505], [7.721, 10.191, 6.493], [3.043, 3.35, 13.153], [3.812, 10.216, 6.74], [1.936, 1.716, 6.25], [1.927, 5.286, 11.927], [7.976, 8.315, 12.774], [5.612, 3.394, 6.844], [0.353, 2.418, 8.34], [10.269, 0.332, 6.846], [8.254, 7.881, 8.667], [9.2, 3.03, 10.471], [8.756, 3.938, 8.102], [3.432, 5.638, 8.55], [9.342, 2.672, 8.933], [2.764, 2.807, 10.687], [0.024, 9.918, 12.67], [8.839, 1.714, 12.705], [4.474, 6.9, 11.406], [5.417, 2.317, 12.315], [0.534, 3.084, 12.258], [1.42, 8.014, 11.559], [0.407, 1.832, 6.802], [3.043, 1.366, 8.519], [9.001, 9.326, 8.65], [4.945, 4.82, 6.42], [0.233, 7.231, 5.751], [2.304, 9.344, 13.528], [9.237, 6.753, 6.19], [3.542, 7.554, 10.216], [8.638, 3.799, 6.475], [2.546, 6.866, 9.175], [3.883, 5.871, 6.995], [1.753, 7.31, 6.277], [1.422, 9.541, 12.071], [9.364, 3.078, 12.119], [4.658, 0.993, 10.524], [9.83, 2.774, 5.974], [2.514, 5.866, 6.1], [5.71, 3.415, 8.448], [6.48, 0.572, 13.906], [0.917, 6.468, 11.33], [7.04, 8.724, 6.274], [5.449, 0.562, 16.596], [3.88, 7.373, 12.858], [8.46, 1.379, 8.455], [5.556, 0.6, 12.029], [0.104, 0.417, 17.468], [4.424, 7.41, 7.02], [7.169, 8.537, 11.411], [5.634, 8.903, 5.47], [5.878, 1.33, 15.218], [1.981, 3.668, 11.987], [9.16, 6.843, 7.813], [8.917, 5.226, 5.762], [3.06, 1.186, 10.163], [7.979, 7.744, 10.232], [3.354, 1.25, 6.951], [6.888, 8.104, 7.795], [2.118, 0.111, 10.972], [7.098, 3.296, 6.178], [4.581, 2.198, 6.439], [8.854, 0.055, 7.605], [8.483, 6.026, 18.585], [6.876, 10.222, 11.446], [1.863, 7.658, 7.897], [6.824, 6.187, 14.617], [9.949, 6.331, 11.793], [4.531, 2.996, 13.6], [8.114, 7.74, 5.527], [9.129, 1.477, 24.516], [9.086, 3.16, 20.453], [8.266, 10.433, 18.848], [6.32, 1.475, 24.566], [9.13, 4.98, 24.514], [2.824, 8.477, 20.803], [1.39, 3.226, 22.754], [3.885, 8.476, 24.517], [6.209, 6.76, 19.477], [10.453, 1.72, 20.241], [9.617, 6.27, 16.881], [10.424, 10.224, 24.143], [7.994, 1.463, 20.991], [3.865, 3.334, 20.361], [3.88, 1.482, 24.512], [7.997, 3.256, 18.789], [7.757, 1.477, 23.043], [5.351, 3.013, 19.03], [3.921, 6.725, 22.557], [5.717, 0.08, 19.371], [9.136, 8.478, 24.516], [7.892, 4.922, 20.917], [5.151, 4.923, 20.594], [3.877, 4.98, 24.518], [6.319, 4.975, 24.567], [3.915, 3.233, 22.557], [4.324, 6.82, 20.449], [5.174, 6.726, 24.143], [4.168, 9.476, 16.818], [2.509, 4.978, 23.041], [9.388, 10.419, 20.501], [9.22, 6.514, 20.382], [1.525, 5.201, 19.2], [6.64, 3.227, 22.753], [10.427, 6.726, 24.138], [10.413, 4.699, 20.335], [5.379, 8.565, 20.82], [0.61, 9.774, 19.763], [5.168, 8.341, 17.903], [9.166, 3.225, 22.559], [6.61, 4.812, 19.142], [1.639, 8.408, 18.653], [7.757, 4.977, 23.042], [4.081, 10.088, 20.452], [9.169, 10.225, 22.559], [1.07, 4.977, 24.564], [5.338, 4.236, 14.188], [6.718, 8.732, 19.126], [1.07, 1.475, 24.57], [6.326, 8.478, 24.568], [6.643, 10.226, 22.751], [5.17, 3.227, 24.141], [9.553, 9.646, 15.21], [7.952, 8.515, 17.368], [6.645, 6.728, 22.756], [5.177, 10.225, 24.141], [1.393, 10.227, 22.754], [3.92, 10.223, 22.56], [8.002, 0.717, 16.444], [9.17, 6.728, 22.556], [8.594, 4.276, 12.844], [2.512, 8.478, 23.043], [2.506, 1.477, 23.044], [10.478, 8.183, 17.277], [2.711, 5.024, 20.933], [1.396, 6.728, 22.749], [0.478, 7.039, 19.664], [10.42, 3.225, 24.143], [4.496, 10.019, 12.56], [7.762, 8.477, 23.044], [1.077, 8.475, 24.566], [2.945, 6.714, 18.876], [4.398, 1.82, 14.686], [8.468, 4.749, 15.959], [9.108, 9.95, 16.996], [1.191, 6.229, 9.763], [3.027, 10.148, 18.615], [2.326, 8.659, 16.646], [4.767, 5.343, 11.204], [5.778, 7.811, 11.314], [4.96, 3.512, 10.319], [0.827, 8.518, 15.127], [8.721, 6.276, 13.409], [1.518, 1.248, 18.958], [5.982, 5.088, 17.114], [4.509, 8.886, 14.962], [8.57, 10.374, 13.392], [6.746, 1.567, 18.184], [3.046, 1.42, 20.798], [0.66, 5.275, 17.401], [2.365, 3.312, 18.955], [10.129, 6.804, 14.944], [6.692, 4.676, 15.539], [6.614, 2.695, 15.791], [8.336, 8.453, 20.68]]}, "structure_after_r2SCAN": {"cell_angstrom": [10.5, 10.5, 30.0], "elements": "Si O Si O O O O O O Si O O Si O O O Si O O O Si O O O Si O O O O O Si O Si Si Si Si Si Si O O O O O Si Si O O O Si O O Si O Si Si O O Si O Si O O O O Si O O O O O Si O O Hf O O O O O O O O Hf Hf O Hf O O Hf O O O O O O O O O Hf Hf Hf Hf Hf Hf Hf O Hf O O O O O Hf Hf Hf Hf O O O Hf O O O Hf O O O Hf O O O O O Hf Hf O O O O Hf O Hf O O O O W O O O O O Lu Lu Lu Lu O O Lu Lu O O O O W O O", "tags": "00101001100001000111111100000101000011100011011011010110011001000110111021122122111211212121211222121211122111121121221122221122221212211212122111111111111111111111111", "positions_angstrom": [[4.132, 8.754, 6.132], [2.688, 8.373, 5.43], [3.739, 8.853, 13.261], [7.721, 10.191, 6.493], [3.058, 3.273, 13.174], [3.812, 10.216, 6.74], [1.936, 1.716, 6.25], [1.784, 5.105, 11.92], [7.988, 8.272, 12.738], [5.612, 3.394, 6.844], [0.353, 2.418, 8.34], [10.269, 0.332, 6.846], [8.254, 7.881, 8.667], [9.195, 2.981, 10.508], [8.756, 3.938, 8.102], [3.432, 5.638, 8.55], [9.342, 2.672, 8.933], [2.615, 2.607, 10.761], [-0.151, 10.017, 12.21], [8.678, 1.555, 12.72], [4.399, 6.768, 11.442], [5.375, 2.172, 12.212], [0.445, 2.92, 12.418], [1.16, 7.792, 11.64], [0.407, 1.832, 6.802], [3.043, 1.366, 8.519], [9.001, 9.326, 8.65], [4.945, 4.82, 6.42], [0.233, 7.231, 5.751], [2.144, 9.29, 13.342], [9.237, 6.753, 6.19], [3.51, 7.539, 10.268], [8.638, 3.799, 6.475], [2.546, 6.866, 9.175], [3.883, 5.871, 6.995], [1.753, 7.31, 6.277], [1.239, 9.418, 11.891], [9.28, 2.909, 12.175], [4.596, 0.924, 10.421], [9.83, 2.774, 5.974], [2.514, 5.866, 6.1], [5.71, 3.415, 8.448], [6.365, 0.226, 13.512], [0.784, 6.236, 11.228], [7.04, 8.724, 6.274], [5.65, 0.056, 16.261], [3.667, 7.268, 12.839], [8.46, 1.379, 8.455], [5.55, 0.435, 11.894], [0.493, -0.286, 17.116], [4.424, 7.41, 7.02], [7.112, 8.423, 11.386], [5.634, 8.903, 5.47], [5.885, 0.93, 14.911], [1.891, 3.488, 12.056], [9.16, 6.843, 7.813], [8.917, 5.226, 5.762], [2.991, 1.044, 10.126], [7.899, 7.636, 10.199], [3.354, 1.25, 6.951], [6.888, 8.104, 7.795], [2.056, -0.137, 10.755], [7.098, 3.296, 6.178], [4.581, 2.198, 6.439], [8.854, 0.055, 7.605], [8.826, 5.246, 18.331], [6.733, 10.015, 11.133], [1.863, 7.658, 7.897], [7.244, 5.766, 14.772], [9.779, 5.941, 11.489], [4.561, 2.826, 13.52], [8.114, 7.74, 5.527], [9.576, 0.564, 24.173], [9.499, 2.248, 20.099], [8.682, 9.518, 18.387], [6.767, 0.562, 24.223], [9.577, 4.066, 24.171], [3.27, 7.607, 20.467], [1.837, 2.313, 22.412], [4.332, 7.562, 24.174], [6.445, 5.847, 18.975], [10.853, 0.805, 19.926], [9.86, 5.614, 16.553], [10.871, 9.311, 23.8], [8.391, 0.536, 20.633], [4.292, 2.444, 20.019], [4.327, 0.569, 24.169], [8.426, 2.361, 18.436], [8.204, 0.563, 22.7], [5.807, 2.074, 18.758], [4.368, 5.812, 22.214], [6.063, -0.928, 18.767], [9.583, 7.564, 24.174], [8.324, 4.021, 20.589], [5.593, 4.013, 20.307], [4.324, 4.066, 24.175], [6.766, 4.062, 24.225], [4.362, 2.32, 22.214], [4.724, 5.879, 20.115], [5.621, 5.813, 23.8], [4.63, 8.774, 16.636], [2.956, 4.064, 22.698], [9.751, 9.485, 20.107], [9.693, 5.611, 20.068], [1.934, 4.309, 18.782], [7.087, 2.313, 22.411], [10.874, 5.813, 23.796], [10.828, 3.772, 19.897], [5.832, 7.656, 20.368], [1.004, 8.9, 19.4], [5.962, 7.523, 17.065], [9.613, 2.312, 22.217], [7.025, 3.909, 18.826], [2.104, 7.499, 18.366], [8.204, 4.063, 22.7], [4.555, 9.184, 20.119], [9.616, 9.312, 22.216], [1.517, 4.064, 24.222], [5.514, 3.945, 14.146], [7.143, 7.734, 18.592], [1.517, 0.562, 24.227], [6.773, 7.564, 24.226], [7.09, 9.312, 22.408], [5.616, 2.313, 23.798], [10.24, 8.859, 14.829], [8.646, 7.505, 16.926], [7.092, 5.814, 22.414], [5.624, 9.311, 23.798], [1.84, 9.314, 22.412], [4.367, 9.31, 22.217], [8.385, -0.305, 15.869], [9.617, 5.814, 22.214], [8.476, 4.074, 13.003], [2.959, 7.564, 22.7], [2.953, 0.564, 22.701], [11.042, 7.5, 16.925], [3.131, 4.131, 20.583], [1.843, 5.815, 22.406], [0.945, 6.167, 19.404], [10.867, 2.312, 23.8], [4.35, 9.898, 12.252], [8.209, 7.563, 22.701], [1.524, 7.562, 24.223], [3.402, 5.799, 18.554], [4.439, 1.611, 14.585], [8.88, 3.986, 15.776], [9.67, 9.093, 16.558], [1.216, 6.142, 9.695], [3.435, 9.257, 18.336], [2.952, 7.62, 16.45], [4.586, 5.202, 11.232], [5.795, 7.537, 11.55], [4.817, 3.387, 10.257], [1.479, 7.545, 14.869], [8.744, 6.189, 13.228], [1.92, 0.378, 18.643], [6.4, 4.207, 16.862], [4.38, 8.931, 14.688], [8.741, 10.196, 13.524], [7.186, 0.682, 17.73], [3.496, 0.525, 20.466], [1.021, 4.717, 17.083], [2.793, 2.431, 18.595], [10.389, 6.164, 14.638], [7.133, 4.063, 15.255], [6.98, 2.031, 15.409], [8.764, 7.546, 20.316]]}, "run_times": ["melt and quench of 2 cells with the learned potential PET-MAD, 64 runs (167 atoms): 3,317 to 6,830 s each on 4 vCPUs (AMD EPYC).", "r²SCAN relaxation, 128 runs (167 atoms): 148 to 882 s each on 16 vCPUs (AMD EPYC, Intel Xeon).", "HSE06 single point, 4 runs (167 atoms): 535 to 853 s each on 16 vCPUs (AMD EPYC, Intel Xeon)."]}